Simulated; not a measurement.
{"formula": "Sc2Se3", "space_group": "Fddd", "property": "band gap's change with temperature", "method": {"name": "the non-adiabatic theory of Allen, Heine and Cardona, with r²SCAN's electrons and harmonic phonons from displaced atoms in a supercell, and a learned potential's thermal expansion", "program": "VASP 6.6.1, with our DFT code for the Born charges, the electronic permittivity and the expansion's effect on the gap; UPET 0.3.1 for the learned potentials; phonopy 4.13.0 to test the phonons; and our own scripts for the force constants, the longest polar waves, Fröhlich's estimate and the expansion", "known_error": "In our tests on tetrahedral group IV, III–V and II–VI semiconductors, 12 slopes near 300 K were typically 12% off measurement, mostly too gentle, and 15 zero-point shifts 40% off (most against the values in Miglio et al., arXiv:2011.12765), mostly too large in size, but other crystals may err far more: in LiH the method missed nearly all of the gap's measured fall from 0 to 300 K."}, "notes": ["Each shift, and each change of the cell, is from the static crystal, whose atoms are at rest. A band edge's shift is positive upward in energy. The edges' wave vectors are the ground state's, and a real or warm crystal may order its valleys otherwise. Excitons, spin–orbit coupling and the phonons' anharmonicity are left out.", "The thermal expansion is by the quasi-harmonic approximation to first order, in the learned potential PET-OMAD, on a structure that the potential relaxed and DFT didn't. Its strains are put on the cell that is given, and DFT gives their effect on the gap.", "Such potentials' expansions are typically 10 to 20% off measurement, and sometimes far more, and they often err on which axis expands more.", "The phonons were calculated in one supercell, of 60 atoms and with one wave vector for its electrons, and interpolated to a mesh of 12×12×12, with a correction for longer polar waves.", "Fröhlich's binding, αħω, is what the field of the polar phonons alone would give a carrier at its band edge, and is only for comparison. Its mass is the square of the mean of √m over directions and over the edge's bands, a polar phonon's energy from the edge.", "A band edge's k is in the reciprocal vectors of the cell that is given.", "The gap at 300 K is the ground state's gap plus the shift, so it has that gap's error."], "caution": "Some of these results are doubtful; see the notes after them.", "structure": {"origin_choice": 2, "cell": {"a": 7.724, "b": 10.88, "c": 23.077}, "sites": [["Sc", "16g", 0.125, 0.125, 0.042], ["Sc", "16g", 0.125, 0.125, 0.3762], ["Se", "16e", 0.3704, 0.125, 0.125], ["Se", "32h", 0.1198, 0.3722, 0.2066]], "relaxed_in": "r²SCAN", "starting_structure": "a calculated one from the Materials Project"}, "values": {"slope_at_300_K_meV_per_K": 0.01, "zero_point_shift_meV": -52, "shift_at_300_K_meV": -42, "change_from_0_to_300_K_meV": 10, "band_gap_at_300_K_in_r²SCAN_eV": 0.94, "by_vibrations_at_a_fixed_lattice": {"slope_at_300_K_meV_per_K": -0.11, "zero_point_shift_meV": -69, "shift_at_300_K_meV": -83}, "by_thermal_expansion": {"slope_at_300_K_meV_per_K": 0.11, "zero_point_shift_meV": 17, "shift_at_300_K_meV": 41}, "valence_edge_at_a_fixed_lattice": {"at": "Γ", "slope_at_300_K_meV_per_K": 0.06, "zero_point_shift_meV": 34, "shift_at_300_K_meV": 44}, "conduction_edge_at_a_fixed_lattice": {"at": "the zone-boundary point k = (0, 1, 0)", "slope_at_300_K_meV_per_K": -0.05, "zero_point_shift_meV": -35, "shift_at_300_K_meV": -39}, "frohlich_coupling": {"hole": 0.95, "electron": 0.98}, "frohlich_binding_meV": {"hole": 34, "electron": 35}, "frohlich_mass_m_e": {"hole": 0.47, "electron": 0.51}, "mean_electronic_permittivity": 8.4, "mean_static_permittivity": 20.5, "mean_polar_phonon_meV": 36, "mean_phonon_meV": 21, "rms_displacement_along_one_axis_pm": {"Sc": {"0 K": 4.8, "300 K": 9.1}, "Se": {"0 K": 4.2, "300 K": 8.8}}, "volume_change_in_a_learned_potential_percent": {"0 K": 0.49, "300 K": 1.27}, "axes_change_at_300_K_in_a_learned_potential_percent": {"a": 0.37, "b": 0.47, "c": 0.42}}, "measured": ["Measured: band gap 2.13 eV."], "ground_state": {"method": "r²SCAN", "program": "our DFT code", "energy_above_hull_meV_per_atom": 0, "band_gap_eV": 0.98, "magnetic_order": "none"}, "notes_on_the_results": {"notes": ["A second learned potential, PET-MAD, gives its own expansion, likewise of a structure that it relaxed, which moves the gap by +15 meV at 0 K and +39 meV at 300 K, with a slope of +0.108 meV/K.", "Halving that mesh moves the shifts at 0 and 300 K by 14 and 12 meV, and the slope by 0.01 meV/K.", "Another valley lies close to the conduction edge, and may shift differently.", "In VASP's runs for the vibrations, the gap between the wave vectors of the ground state's edges is 0.98 eV before any shift.", "The gap's slope is positive here, in all or at a fixed lattice, and we haven't shown that this method gets any gap's widening right. Such a slope can hang on soft vibrations, which depend on the functional.", "The remaining notes are on the crystal's structure and ground state.", "At its size, the gap in r²SCAN is typically 20 to 40% too narrow, by our tests, and can be under half the real one."]}, "run_times": {"this_property": ["Our DFT code, r²SCAN single point (20 atoms, 48 k-points): 17 s on 4 vCPUs (AMD EPYC).", "Our DFT code, r²SCAN single point, 7 runs (20 atoms, 96 k-points): 11 to 15 s each on 16 vCPUs (AMD EPYC), summing to 88 s.", "Our DFT code, r²SCAN DFPT permittivity and Born charges with their ground state (20 atoms, 48 k-points, further k-points of its own for the field's response): 1.9 min on 16 vCPUs (AMD EPYC).", "The learned potential PET-OMAD, relaxation, and quasi-harmonic phonons in supercells (20-atom unit cell): 4.3 min on 4 vCPUs (AMD EPYC).", "Our DFT code, r²SCAN single point with band energies, 7 runs (20 atoms, bands at 22 k-points): from 9 s (25 k-points) to 14 s (48 k-points) on 16 vCPUs (AMD EPYC), summing to 79 s.", "Our DFT code, r²SCAN single point with band energies, 2 runs (20 atoms, 48 k-points, bands at 4 k-points): 24 to 25 s each on 4 vCPUs (AMD EPYC).", "The learned potential PET-MAD, relaxation, and quasi-harmonic phonons in supercells (20-atom unit cell): 5.0 min on 4 vCPUs (AMD EPYC)."]}}